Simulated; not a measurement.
{"formula": "C4H8F4O2Te", "space_group": "C2/c", "property": "spin–orbit splittings at the band edges", "method": {"name": "r²SCAN with spin–orbit coupling", "program": "dft", "known_error": "In our tests on 11 semiconductors with no atom heavier than tellurium, r²SCAN's split-off energies were typically 5% under the measured ones (in Carrier and Wei, arXiv:cond-mat/0403409), while its gaps are usually too narrow, and its spin splittings have had only one test against measurement (Sakano et al., arXiv:1205.3005)."}, "notes": ["The bands, and so the gap, were made self-consistent with spin–orbit coupling, with no atom moved.", "The crystal has an inversion, which with time reversal keeps every level twofold, so no band's spins are split.", "Coordinates of k are in the reciprocal axes of the conventional cell.", "The remaining notes are on the crystal's structure and ground state.", "In a crystal of molecules, the gap in r²SCAN+rVV10 was typically 35 to 45% narrower than by G₀W₀ in our tests.", "With spin–orbit coupling a gap in r²SCAN+rVV10 is usually too narrow, so it needn't be nearer the real one than the gap without."], "structure": {"cell": {"a": 15.047, "b": 6.783, "c": 7.876, "beta": 117.8}, "sites": [["C", "8f", 0.1527, 0.1744, 0.4275], ["C", "8f", 0.2429, 0.072, 0.5831], ["H", "8f", 0.0863, 0.1492, 0.4467], ["H", "8f", 0.1386, 0.1228, 0.2856], ["H", "8f", 0.2329, 0.0873, 0.0706], ["H", "8f", 0.2439, 0.3807, 0.2741], ["O", "8f", 0.1698, 0.3838, 0.4393], ["Te", "4e", 0, 0.5769, 0.25], ["F", "8f", 0.0551, 0.3428, 0.0235], ["F", "8f", 0.0964, 0.2349, 0.7666]], "relaxed_in": "r²SCAN+rVV10", "starting_structure": "a measured one from the Crystallography Open Database"}, "values": {"r²SCAN_gap_without_the_coupling_eV": 4.25, "r²SCAN_gap_with_the_coupling_eV": 4.13, "valence_top_at": "zone-boundary point k = (1, 0, 0)", "conduction_bottom_at": "near k = (1.25, 0.17, −0.29)", "valence_spin_splitting_meV": 0, "valence_spin_splitting_coefficient_α_eV_Å": 0, "conduction_spin_splitting_meV": 0, "conduction_spin_splitting_coefficient_α_eV_Å": 0}, "ground_state": {"method": "r²SCAN+rVV10", "program": "dft", "energy_above_hull_meV_per_atom": 214, "magnetic_order": "none"}, "notes_on_the_results": {"notes": ["Without the coupling, neither edge is a threefold level that lies clear of the other bands, so no split-off energy is given.", "The remaining notes are on the crystal's structure and ground state.", "Its volume ends 6% smaller than in the measured structure from which it began. The calculation leaves out thermal and zero-point expansion."]}, "run_times": {"this_property": ["r²SCAN single point (38 atoms, 36 k-points): 19 s on 4 vCPUs (Intel Xeon).", "r²SCAN single point (38 atoms, 120 k-points): 11 s on 16 vCPUs (Intel Xeon).", "r²SCAN single point with band energies, 3 runs (38 atoms, 36 k-points): from 8 s (bands at 29 k-points) to 22 s (bands at 79 k-points) on 16 vCPUs (Intel Xeon), summing to 41 s.", "r²SCAN+SOC single point with band energies (38 atoms, 36 k-points, with a search for the band edges over many further k-points): 26 s on 16 vCPUs (Intel Xeon).", "Together these used 22 vCPU-minutes."]}}